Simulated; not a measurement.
{"formula": "LuMoO4", "space_group": "C2/c", "property": "dielectric response", "method": {"name": "PBEsol+U (U = 4.38 eV on Mo) perturbation theory, at 0 K, in its magnetic order and averaged over that order's domains", "program": "dft", "known_error": "In our tests of PBEsol on magnetic insulators, nearly all with a U, the electronic permittivity was typically 17% above the measured one (17 crystals, whose mean errors ran from 5 to 40%), and the static one typically 15% off, mostly too high, and at worst by about 43% (19, many measured at room temperature), but no tested crystal had a moment on a 4d or 5d metal."}, "notes": ["The indices and the reflectance, at normal incidence, hold well below the gap and above the vibrations, and the polarisability is by Clausius and Mossotti's relation. A single permittivity is a mean over directions, and the single index and the reflectance follow from the mean electronic permittivity. The principal indices are listed lowest first, and the birefringence is their spread.", "Tensors have x along a and y in the plane of a and b, and a Born tensor is that of the atom at its site's listed position, with a row for each direction of the field. An element's sites are numbered in the structure's order.", "The listed frequencies are harmonic, at Γ and transverse, with each degenerate set given once. Stability away from Γ wasn't calculated.", "The remaining notes are on the crystal's structure and ground state.", "The gap in r²SCAN+U may be too narrow, but a U on Mo or W can also open a gap in a crystal that is really a metal.", "r²SCAN+U can choose the wrong magnetic order, or give one to a crystal that really has none.", "A U can give moments to a compound with one d electron that really has none, as it does the metal SrVO₃, and VO₂, whose ions really pair."], "caution": "Some of these results are doubtful; see the notes after them.", "values": {"static_permittivity": 20.4, "electronic_permittivity": 5.58, "ionic_permittivity": 14.8, "refractive_index": 2.36, "principal_refractive_indices": [2.287, 2.312, 2.483], "birefringence": 0.197, "reflectance_below_the_gap": 0.164, "electronic_polarisability_Å3_per_formula_unit": 10.0, "static_permittivity_tensor": [[24.1, 0, -1.3], [0, 17.3, 0], [-1.3, 0, 19.9]], "electronic_permittivity_tensor": [[5.72, 0, -0.47], [0, 5.35, 0], [-0.47, 0, 5.68]], "born_charges_e": [{"site": "Lu", "mean": 4.3, "tensor": [[4.61, 0, -0.05], [0, 3.91, 0], [0.51, 0, 4.38]]}, {"site": "Mo", "mean": 5.66, "tensor": [[5.57, 0, -0.86], [0, 5.59, 0], [-1.24, 0, 5.81]]}, {"site": "O1", "mean": -2.46, "tensor": [[-3.28, 1.09, 0.43], [1.15, -2.57, -0.62], [0.36, -0.49, -1.53]]}, {"site": "O2", "mean": -2.52, "tensor": [[-1.81, 0.32, 0.03], [0.21, -2.18, -0.7], [0.01, -0.65, -3.57]]}], "infrared_active_frequencies_cm-1": [154, 159, 177, 195, 243, 250, 291, 334, 395, 442, 509, 533, 616, 653, 760], "permittivity_that_each_adds": [0.25, 3.38, 1.6, 0.78, 1.59, 2.25, 0.28, 1.1, 0.32, 0.68, 0.06, 1.25, 0.39, 0.84, 0.05], "other_optical_frequencies_cm-1": [108, 117, 125, 195, 207, 234, 239, 307, 316, 356, 378, 394, 443, 459, 630, 638, 715, 795], "highest_polar_longitudinal_frequency_cm-1": 818}, "structure": {"cell": {"a": 6.891, "b": 10.844, "c": 5.028, "beta": 131.41}, "sites": [["Lu", "4e", 0, 0.1317, 0.25], ["Mo", "4e", 0, 0.6018, 0.25], ["O", "8f", 0.1509, 0.2923, 0.6429], ["O", "8f", 0.2458, 0.4664, 0.2128]], "relaxed_in": "r²SCAN+U (U = 2.7 eV on Mo)", "starting_structure": "a calculated one from the Alexandria database"}, "ground_state": {"method": "r²SCAN+U", "program": "dft", "energy_above_hull_meV_per_atom": 0, "magnetic_order": "antiferromagnetic"}, "notes_on_the_results": {"notes": ["Perturbation theory here doesn't take r²SCAN+U with spin, so the crystal was relaxed again in PBEsol+U, with a U of 4.38 eV on Mo. These results are for that crystal, and the structure that is given is the one from which it began. The new cell is 1.3% smaller, and its gap on the k-mesh is 1.24 eV.", "Of the 14.8 that the ions add to the mean permittivity, 3.38 comes from the vibration at 159 cm⁻¹ (kinetic energy 58% O, 29% Lu and 13% Mo), 2.25 from that at 250 cm⁻¹ (88% O) and 1.60 from that at 177 cm⁻¹ (46% Lu, 32% Mo and 22% O). The lowest vibration that adds 0.1 or more is at 154 cm⁻¹ (48% Mo and 43% Lu), and adds 0.25. The polar vibrations' mean frequency, weighted by what each adds and taken over inverse squares, is 220 cm⁻¹.", "The lowest optical vibration's kinetic energy is 92% Lu, and the highest one's 96% O.", "With so narrow a gap the electronic permittivity can be far off.", "The structure's symmetry forbids piezoelectricity.", "The remaining notes are on the crystal's structure and ground state.", "A U works against bonds between atoms of Mo or W, and favours moments in their place: in our tests with r²SCAN, it removed the pairs of MoO₂'s measured structure, and took the real La₂Mo₂O₇ from 9 to 67 meV per atom above the hull. Here such atoms have moments and lie near enough to bond, so those moments, the structure and any gap may be false, and the crystal may seem more stable than it is."]}, "run_times": {"this_property": ["PBEsol+U single point, 3 runs (24 atoms, spin-polarised): from 13 s (40 k-points) to 38 s (160 k-points) on 16 vCPUs, summing to 64 s.", "PBEsol+U single point, 2 runs (24 atoms, 24 k-points, spin-polarised, light settings): 14 to 16 s each on 4 vCPUs (AMD EPYC).", "PBEsol+U search for the lowest filling of the orbitals, 2 runs (24 atoms, 12 k-points, spin-polarised, light settings): 10 to 63 s each on 4 vCPUs (AMD EPYC).", "PBEsol+U relaxation (24 atoms, 40 k-points, spin-polarised, 8 steps): 98 s on 16 vCPUs (Intel Xeon).", "PBEsol+U single point with band energies, 3 runs (24 atoms, 160 k-points, spin-polarised): from 23 s (bands at 30 k-points) to 67 s (bands at 146 k-points) on 16 vCPUs (AMD EPYC), summing to 2.2 min.", "PBEsol+U DFPT Γ-point phonons, permittivity and Born charges with their ground state (24 atoms, 90 k-points, 144-point k-mesh for the field's response in a reduced basis, spin-polarised): 78 min on 16 vCPUs (AMD EPYC).", "Together these used 22 vCPU-hours."]}}